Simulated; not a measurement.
{"formula": "Bi4As3S", "space_group": "Pm", "property": "Bader charges", "method": {"name": "r²SCAN+rVV10, with Bader's analysis of the density", "program": "our DFT code", "known_error": "In our tests on over 100 crystals, our DFT code's and VASP's mean charges of an element differed by 0.01 e in the median, and by about 0.3 e at most, in perchlorates, where our DFT code's match a calculation with all the electrons."}, "notes": ["Sites are numbered by element in the order of the structure's list, and are given only where an element's atoms differ by 0.05 e or more.", "A Bader charge is not an oxidation state: in a salt it's usually smaller, and in an alloy it also counts how the atoms share the space.", "Our own script averages the atoms' charges, and gives any maximum of the density on a bond between two like atoms of a non-metal or metalloid to those atoms.", "Electrons between the atoms, as in an electride, count as an atom's unless the density has a maximum there.", "The values leave out spin–orbit coupling."], "values": {"mean_charges_e": {"Bi": 0.72, "As": -0.66, "S": -0.89}, "charges_of_unlike_sites_e": {"Bi1": 0.67, "Bi2": 0.82, "Bi3": 0.64, "Bi4": 0.73, "As1": -0.64, "As2": -0.64, "As3": -0.69}, "mean_basin_volumes_Å3": {"Bi": 27.0, "As": 27.2, "S": 26.3}}, "structure": {"cell": {"a": 7.36, "b": 4.334, "c": 7.211, "beta": 110.33}, "sites": [["Bi", "1a", 0, 0, 0], ["Bi", "1a", 0.4951, 0, 0.4957], ["Bi", "1b", 0.0046, 0.5, 0.5115], ["Bi", "1b", 0.5029, 0.5, 0.012], ["As", "1a", 0.214, 0, 0.7456], ["As", "1a", 0.7135, 0, 0.2454], ["As", "1b", 0.2118, 0.5, 0.2425], ["S", "1b", 0.6937, 0.5, 0.736]], "relaxed_in": "r²SCAN+rVV10", "starting_structure": "a calculated one from the Alexandria database"}, "ground_state": {"method": "r²SCAN+rVV10", "program": "our DFT code", "energy_above_hull_meV_per_atom": 73, "magnetic_order": "none"}, "run_times": {"this_property": ["Our DFT code, r²SCAN+rVV10 single point with Bader charges (8 atoms, 420 k-points): 18 s on 16 vCPUs (AMD EPYC)."]}}